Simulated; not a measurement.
{"formula": "NbCo2", "space_group": "P6_3/mmc", "property": "surface energy and work function", "of": {"face": "(0 0 0 1)", "terminations": ["3 Co, with Nb at 1.50 Å beneath it as cut", "Nb, with Co at 0.47 Å beneath it as cut"]}, "method": {"name": "r²SCAN on a slab", "program": "dft", "known_error": "In our r²SCAN tests on four faces of Fe and Ni, work functions were 0.25 to 1.0 eV too low, and Fe's mean surface energy matched measurement; other magnets' are untested."}, "notes": ["The slab was started in the crystal's magnetic order, and no other was tried at the face.", "The surface stress is rough: in our test on one face of a metal, it went from 0.8 to 1.9 N/m with the mesh and the thickness.", "The moments are sizes, for each element's outermost atoms, however deep those lie. Each is within a sphere whose radius is about 0.4 of its atom's shortest bond, so a change in that bond at the face changes the value by that alone.", "The cut breaks 45.3 Nb–Co (2.80 to 2.83 Å), 15.1 Co–Co (2.42 Å) and 5.0 Nb–Nb (3.00 Å) bonds per nm², for the two new faces together.", "The slab's two sides differ, so its energy and stress are their means, and any pair of numbers is in the order of the terminations.", "The slab is bare and stoichiometric. A learned potential (PET-OMat) chose its cut and starting positions, from which r²SCAN relaxed it, with its middle held. A reconstruction may have been missed, and no other thickness was tried.", "The remaining notes are on the crystal's structure and ground state.", "r²SCAN puts the magnetic metals Cr, Fe and Co too low in energy beside many of their compounds, so one that has been made can seem unstable, most of all where that element is among its competing phases.", "r²SCAN can give a metal moments that are too large, or that the real one lacks, and can choose the wrong order."], "values": {"mean_surface_energy_J_per_m2": 2.75, "work_function_eV": [4.89, 4.08], "mean_tensile_surface_stress_averaged_over_directions_N_per_m": 1.2, "outer_atoms_move_out_from_slab_middle_A": [{"Co": -0.12}, {"Nb": -0.22}], "moment_within_spheres_of_topmost_atoms_μB": [{"Co": 1.85, "Nb": 0.04}, {"Co": 1.69, "Nb": 0.01}], "their_moment_within_spheres_in_the_crystal_μB": [{"Co": 1.82, "Nb": 0.34}, {"Co": 1.79, "Nb": 0.34}]}, "structure": {"cell": {"a": 4.792, "c": 7.901}, "sites": [["Nb", "4f", "1/3", "2/3", 0.0598], ["Co", "2a", 0, 0, 0], ["Co", "6h", 0.8309, 0.6618, 0.25]], "relaxed_in": "r²SCAN", "starting_structure": "a calculated one from the Materials Project", "slab": {"atoms": 24, "thickness_A": 15.8, "surface_cell": {"a": 4.79, "b": 4.79, "gamma": 120.0}}}, "ground_state": {"method": "r²SCAN", "program": "dft", "energy_above_hull_meV_per_atom": 17, "magnetic_order": "ferromagnetic"}, "run_times": {"this_property": ["The learned potential PET-OMat, first guess at the structure, which DFT may not use (12 atoms): 15 s on 4 vCPUs (Intel Xeon).", "The learned potential PET-OMat, screening and relaxations of candidate slabs, 3 runs (at most 96 atoms): from 62 s (1 face) to 2.5 min (12 faces) on 16 vCPUs (AMD EPYC), summing to 4.7 min.", "r²SCAN relaxation in a fixed cell, 3 runs (spin-polarised, cell with vacuum): from 59 s (24 atoms, 64 k-points, 5 steps) to 8.3 min (36 atoms, 32 k-points, 10 steps) on 16 vCPUs (AMD EPYC), summing to 12 min.", "r²SCAN single point, 6 runs (spin-polarised): from 19 s (12 atoms, 1,296 k-points) to 4.7 min (36 atoms, 72 k-points, cell with vacuum) on 16 vCPUs (AMD EPYC), summing to 10 min.", "r²SCAN relaxation in a fixed cell, unfinished (72 atoms, 16 k-points, spin-polarised, cell with vacuum): 5.6 h on 16 vCPUs (AMD EPYC).", "Together these used 96 vCPU-hours.", "These runs were for 4 cuts of its faces together."]}}